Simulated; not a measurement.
{"formula": "Co3IrSb12", "space_group": "R-3", "property": "refractive index and optical absorption", "method": {"name": "r²SCAN by independent particles, moved to HSE06's gap, without excitons, local fields, phonons or spin–orbit coupling", "program": "dft"}, "notes": ["The onsets share the error of HSE06's gap. In our tests on eight compounds of Cr, Fe, Co or Ni without moments, HSE06's gap was always wider than the measured one, by 0.5 to 2.3 eV, about as much as it lay above plain r²SCAN's.", "The remaining notes are on the crystal's structure and ground state.", "r²SCAN puts the magnetic metals Cr, Fe and Co too low in energy beside many of their compounds, so one that has been made can seem unstable, most of all where that element is among its competing phases."], "caution": "Some of these results are doubtful; see the notes after them.", "values": {"refractive_index_at_long_wavelengths": 4.68, "electronic_permittivity": 21.9, "refractive_index_at_589_nm": 5.77, "refractive_index_at_589_nm_by_polarisation": {"across c": 5.72, "along c": 5.87}, "birefringence_at_long_wavelengths": 0.077, "birefringence_at_589_nm": 0.146, "abbe_number": null, "onset_of_direct_absorption_at_1_per_μm_eV": 0.8, "onset_above_band_gap_eV": 0.26, "onset_of_direct_absorption_at_10_per_μm_eV": 1.63, "direct_absorption_at_589_nm_per_μm": 44, "efficiency_of_an_ideal_solar_cell_0.5_μm_thick_by_direct_absorption_percent": 13.4}, "structure": {"cell": {"a": 12.934, "c": 7.879}, "sites": [["Co", "9d", 0.5, 0, 0.5], ["Ir", "3b", 0, 0, 0.5], ["Sb", "18f", 0.0065, 0.1753, 0.3245], ["Sb", "18f", 0.0583, 0.783, 0.117]], "relaxed_in": "r²SCAN", "starting_structure": "a guess, made by putting other elements into another crystal's structure, and relaxing or resizing it with learned potentials"}, "ground_state": {"method": "r²SCAN", "program": "dft", "energy_above_hull_meV_per_atom": 6, "magnetic_order": "none"}, "notes_on_the_results": {"notes": ["The shift to HSE06's gap, of 0.36 eV, is probably set by d or f levels. It would then be false for the other transitions, and this spectrum far from the real one.", "Every transition is moved up by 0.36 eV, which makes the least direct gap 0.53 eV, as in HSE06. That is also its band gap.", "The transition across r²SCAN's least direct gap, at Γ, is weak: its Kane energy 2|p|²/m is 0.96 eV, as a mean over polarisations (0.00 across c and 2.9 along c). The first transition at that point whose mean Kane energy is 1 eV or more lies 0.20 eV higher.", "Some polarisation reaches 1 per μm at 0.59 eV, and at 0.82 eV all of them do, a spread of 0.24 eV. By axis, it is first reached at 0.82 eV across c and 0.59 eV along c.", "Up to 8 eV, the mean ε₂, smoothed by 0.1 eV, has a peak of 33 at 2.8 eV.", "Light of 589 nm lies above the direct gap, so the index there is the real part of a complex one, which we haven't tested and which can change fast with the wavelength. The mean index doesn't rise from 656 nm to 486, where it is 6.10 and 5.22, so it has no Abbe number.", "Sunlight (AM1.5G) offers 65.6 mA/cm² above the band gap of 0.53 eV, of which a film 500 nm thick on a mirror, with no reflection at its front, absorbs 54.3. With only the radiative loss of a perfect absorber with that gap, a film's efficiency would be 13.4%. That is as uncertain as the absorption near the edge.", "The shift exceeds the gap that it corrects, so the strength of the absorption near the edge is uncertain. If p, d or f levels of Ir and Sb form a band edge, spin–orbit coupling mixes them, which can brighten a weak or forbidden transition, though not one that parity forbids, and can shrink the spread between polarisations.", "If this gap lies between the filled and the empty d levels of Co, HSE06 may overstate it, since in pyrite it sets such levels over 1 eV farther apart than GW does (Zhang and Jiang, 2021, Front. Chem. 9, 747972). The onsets would then be too high, and the index too low.", "The remaining notes are on the crystal's structure and ground state.", "In r²SCAN, a gap as narrow as this crystal's is often half the real one, or less."], "on_the_method": {"known_error": "In our test on pyrite, in which so large a shift was set by d levels, this method put the edge of absorption over 1 eV too high."}}, "run_times": {"this_property": ["HSE06 single point with band energies, 2 runs (16 atoms, 54 k-points, bands at 3 k-points): 98 s to 3.2 min each on 16 vCPUs (Intel Xeon).", "r²SCAN single point with independent-particle optics (16 atoms, 112 k-points, 215 bands, k·p interpolation between the k-points): 3.8 min on 4 vCPUs (Intel Xeon).", "r²SCAN single point with independent-particle optics (16 atoms, 112 k-points, 1 k-point for the optics, 41 empty bands): 76 s on 4 vCPUs (Intel Xeon).", "Together these used 97 vCPU-minutes."]}}